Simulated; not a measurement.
{"formula": "Li8HgGa2", "space_group": "R-3m", "property": "electric field gradients and quadrupole couplings", "method": {"name": "r²SCAN", "program": "dft", "known_error": "In our tests on 74 crystals, 83 quadrupole couplings of various elements lay typically 10% from the measured ones, and within 25% four times in five, though small ones can be far off."}, "notes": ["Spin–orbit coupling is left out, which can move the gradients at and beside Hg. In our tests it moved some heavy elements' by next to nothing, and Bi's in Bi₂Se₃ by over half."], "caution": "Some of these results are doubtful; see the notes after them.", "structure": {"cell": {"a": 4.523, "c": 30.187}, "sites": [["Li", "6c", 0, 0, 0.0923], ["Li", "6c", 0, 0, 0.1785], ["Li", "6c", 0, 0, 0.2678], ["Li", "6c", 0, 0, 0.3659], ["Hg", "3a", 0, 0, 0], ["Ga", "6c", 0, 0, 0.4577]], "relaxed_in": "r²SCAN", "starting_structure": "a calculated one from the Open Quantum Materials Database"}, "values": {"sites": null}, "ground_state": {"method": "r²SCAN", "program": "dft", "energy_above_hull_meV_per_atom": 10, "magnetic_order": "none"}, "notes_on_the_results": {"notes": ["The gradients are for atoms at rest. Vzz is the tensor's principal value of largest size, in 10²¹ V/m², and η its asymmetry. C_Q is the size of eQVzz/h, for ²⁰¹Hg, which has spin 3/2 and Q = +387 mb (Stone, IAEA, INDC(NDS)-0833, 2021). A site's number counts its element's sites in the structure's order. None is given as a value, since a gradient at Hg didn't settle.", "The gradient at Hg didn't settle, since its Vzz of about −0.19 changes by 2.67 on a coarser mesh of k-points.", "Vzz at other sites: Li1 +0.05, Li2 +0.07, Li3 −0.03, Li4 −0.04, Ga −1.48. Vzz at Ga is unsure, since it changes much with the k-points.", "At another element's site that isn't called unsure, a coarser mesh of k-points may change the gradient by up to a quarter, or by 0.04 × 10²¹ V/m² where it is small."]}, "run_times": {"this_property": ["r²SCAN single point with electric field gradients (11 atoms, 1,323 k-points, 800 eV cutoff): 14 s on 16 vCPUs (Intel Xeon).", "r²SCAN single point with electric field gradients (11 atoms, 578 k-points, 800 eV cutoff): 47 s on 4 vCPUs (Intel Xeon).", "Together these used 6.9 vCPU-minutes."]}}